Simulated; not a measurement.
{"formula": "RbNp3O9", "space_group": "P1", "property": "altermagnetism and spin splitting", "method": {"name": "r²SCAN+U (U = 1 eV on Np)", "program": "dft", "known_error": "Its classing of a given order agreed with a second analysis for all 137 antiferromagnets in our tests, so it is as sure as the calculated order and structure."}, "notes": ["The values leave out spin–orbit coupling.", "The remaining notes are on the crystal's structure and ground state.", "The moments on neptunium are the spins alone, without the orbital moment, which opposes the spin and is usually as large or larger. The real moments on neptunium, and their order, may be quite different, or they may vanish.", "With spin–orbit coupling a gap in r²SCAN+U is usually too narrow, so it needn't be nearer the real one than the gap without.", "r²SCAN+U can choose the wrong magnetic order, or give one to a crystal that really has none.", "With a U, an order of the f orbitals can distort a crystal far more than it really does."], "values": {"is_altermagnet": false, "largest_spin_moment_within_a_sphere_μB": 1.79}, "structure": {"cell": {"a": 4.149, "b": 7.964, "c": 8.029, "alpha": 60.8, "beta": 89.77, "gamma": 89.63}, "sites": [["Rb", "1a", 0, 0, 0], ["Np", "1a", 0.5032, 0.4858, 0.0764], ["Np", "1a", 0.5029, 0.4866, 0.576], ["Np", "1a", 0.5035, 0.9864, 0.577], ["O", "1a", 0.0032, 0.4815, 0.582], ["O", "1a", 0.0032, 0.489, 0.0749], ["O", "1a", 0.0033, 0.9875, 0.5837], ["O", "1a", 0.4982, 0.1952, 0.6727], ["O", "1a", 0.5013, 0.5809, 0.253], ["O", "1a", 0.5033, 0.1834, 0.3079], ["O", "1a", 0.5034, 0.7936, 0.8508], ["O", "1a", 0.5049, 0.3903, 0.8996], ["O", "1a", 0.5094, 0.7722, 0.4921]], "relaxed_in": "r²SCAN+U (U = 1 eV on Np)", "starting_structure": "a calculated one from the Alexandria database"}, "ground_state": {"method": "r²SCAN+U", "program": "dft", "energy_above_hull_meV_per_atom": 35, "magnetic_order": "antiferromagnetic"}, "notes_on_the_results": {"notes": ["In the calculated order, spins are opposed in all of the Np2–Np3 pairs at 3.98 Å and in none of the Np1–Np2 pairs at 4.01 Å. An element's sites are numbered as they come in the structure. The real crystal's pattern can be another.", "It isn't an altermagnet, since a translation takes one spin's atoms to the other's, which makes the two spins' bands the same at every k-point. None of the orders that were searched is one.", "The remaining notes are on the crystal's structure and ground state.", "The crystal's structure is within 0.1 Å of space group Pm.", "The crystal's relaxation began in space group P6/mmm with 13 atoms in the primitive cell, and didn't keep that symmetry."]}}